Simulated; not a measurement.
{"formula": "La2IrCu", "space_group": "P4/mmm", "property": "orbital make-up of the electronic states", "method": {"name": "r²SCAN, with Löwdin's projections of the states", "program": "our DFT code", "known_error": "In our tests on 61 crystals, our DFT code and VASP agreed within 0.05 eV on a centre and 1 point on a share nine times in ten, but another choice of orbitals often changes a share by 10 to 60% of itself, and typically moves a centre by 0.1 eV, or by 0.3 for an early metal's d and 0.7 for a metal's p."}, "notes": ["Our DFT code projects the states on free atoms' orbitals, made orthogonal by Löwdin's method, and our own script averages over energy, so counts and shares are approximate.", "A shell's centre is the mean energy of the middle 80% of its filled states, over all its element's atoms, and its marks are the means around their 10% and 90% points. Its count includes its share of the bonds, so a formally empty shell has one too.", "Energies are from the Fermi level, and states are counted down to −12 eV, or −17 for La 5d. A shell may have gaps between its marks, so its centre is a mean and needn't be a level. Weight in a distant band can pull a mark far out, and the centre too.", "Densities of states are of both spins, and are converged to about 5%, except beside narrow peaks and in dips. Those at the Fermi level are averaged over about 0.1 eV, so beside a steep edge they take in its tail.", "The rest of the states lies in shells that aren't named, such as most elements' outer s, or in no orbital, as between the atoms. Most metals' empty p shells aren't projected on, so their neighbours' counts and shares take in part of that weight.", "The d shell of La is wide enough to take in part of the neighbours' states, so its weight in the filled states and at the Fermi level can be too high.", "The f shell of La is empty in the free atom, so its count is mixed in from other states, and its weight in the filled states and at the Fermi level depends much on the projection.", "These states are calculated without spin–orbit coupling, which would split Ir 5d."], "caution": "The crystal's structure or ground state is in some doubt; see the notes after the results.", "structure": {"cell": {"a": 3.622, "c": 7.259}, "sites": [["La", "2g", 0, 0, 0.2371], ["Ir", "1c", 0.5, 0.5, 0], ["Cu", "1d", 0.5, 0.5, 0.5]], "relaxed_in": "r²SCAN", "starting_structure": "a guess, made by putting other elements into a known structure and scaling its cell"}, "values": {"filled_shells": {"La 5d": {"electrons_per_atom": 2.2, "centre_eV": -2.54, "lower_mark_eV": -4.1, "upper_mark_eV": -0.3}, "La 4f": {"electrons_per_atom": 0.2, "centre_eV": -1.94, "lower_mark_eV": -3.4, "upper_mark_eV": -0.2}, "Ir 5d": {"electrons_per_atom": 8.0, "centre_eV": -2.4, "lower_mark_eV": -3.5, "upper_mark_eV": -1.3}, "Cu 3d": {"electrons_per_atom": 9.7, "centre_eV": -3.03, "lower_mark_eV": -3.4, "upper_mark_eV": -2.5}}, "states_at_the_fermi_level_per_eV_per_atom": 0.7, "mean_states_per_eV_per_atom_in_ranges_from_the_fermi_level": {"−1.5 to 0 eV": 0.46, "−0.3 to 0 eV": 0.66, "0 to 0.3 eV": 0.84, "0 to 1.5 eV": 0.94}, "shares_at_the_fermi_level_percent": {"La 5d": 54, "Ir 5d": 11, "La 4f": 7, "Cu 3d": 4, "the rest": 24}, "states_at_the_fermi_level_per_eV_per_atom_of_its_element": {"La 5d": 0.75, "La 4f": 0.1, "Ir 5d": 0.31, "Cu 3d": 0.11}}, "ground_state": {"method": "r²SCAN", "program": "our DFT code", "energy_above_hull_meV_per_atom": 133, "magnetic_order": "none"}, "notes_on_the_results": {"notes": ["Within 1.5 eV of the Fermi level the density of states, per eV and atom and averaged over about 0.1 eV, is highest (1.38) at the upper end of that range. Within 1.5 eV of the Fermi level it is lowest (0.19) at −0.95 eV.", "The remaining notes are on the crystal's structure and ground state.", "Another structure of this formula, one from OQMD in space group P2_1/m, lies 132 meV per atom below the crystal."]}, "run_times": {"this_property": ["Our DFT code, r²SCAN single point with density of states (4 atoms, 500 k-points, 2,916-point k-mesh for the density of states): 49 s on 4 vCPUs (Intel Xeon)."]}}